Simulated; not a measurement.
{"formula": "Ni6Zn5Sn", "space_group": "Cmmm", "property": "plasma frequency and Fermi velocity", "method": {"name": "r²SCAN", "program": "The DFT code and BoltzTraP2 26.3.1", "known_error": "In our tests on 28 metals, its plasma frequencies missed the measured ones by 13% in the median and were mostly too high, most of all in the magnets Fe and FeSn, at 1.7 and 2.6 times the measured."}, "notes": ["BoltzTraP2 interpolated the bands from 228 irreducible k-points. The sums over the Fermi surface are at 300 K, without spin–orbit coupling. The plasma frequency is Drude's, unscreened. All electrons are taken to have one mean free path λ, which isn't calculated. Correlations that make electrons heavier are left out."], "structure": {"cell": {"a": 3.849, "b": 11.555, "c": 6.587}, "sites": [["Ni", "4k", 0, 0, 0.2385], ["Ni", "8n", 0, 0.3315, 0.2408], ["Zn", "2b", 0.5, 0, 0], ["Zn", "4i", 0, 0.1666, 0], ["Zn", "4j", 0, 0.1745, 0.5], ["Sn", "2c", 0.5, 0, 0.5]], "relaxed_in": "r²SCAN", "starting_structure": "a calculated one from the Alexandria database"}, "values": {"plasma_frequency_eV": 5.52, "rms_fermi_velocity_1e5_m_per_s": 6.13, "resistivity_times_mean_free_path_1e-16_ohm_m2": 11.2, "lowest_plasma_frequency_eV": 4.66, "highest_plasma_frequency_eV": 6.67, "resistivity_times_mean_free_path_along_best_axis_1e-16_ohm_m2": 8.2, "resistivity_times_mean_free_path_along_worst_axis_1e-16_ohm_m2": 13.6}, "ground_state": {"method": "r²SCAN", "program": "dft", "energy_above_hull_meV_per_atom": 35, "magnetic_order": "none"}, "notes_on_the_results": {"notes": ["The plasma frequency is 6.67 eV along c, 5.03 along b and 4.66 along a, with a root mean square of 5.52. On their own k-mesh, these sums have 0.38 states per eV and atom at the Fermi level.", "The resistivity times λ is 8.20 × 10⁻¹⁶ Ω m² along c, 13.6 along a and 13.6 along b, with a harmonic mean of 11.2."]}, "run_times": {"this_property": ["r²SCAN single point with band energies, 3 runs (12 atoms, 300 k-points): from 8 s (bands at 99 k-points) to 20 s (bands at 320 k-points) on 16 vCPUs (AMD EPYC), summing to 42 s.", "BoltzTraP2, band interpolation and Boltzmann transport, 2 runs (12 atoms, 9 bands): 7 s (228 irreducible k-points) and 9 s (99 irreducible k-points) on 4 vCPUs (AMD EPYC).", "Together these used 12 vCPU-minutes."]}}